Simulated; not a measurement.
{"formula": "PdPt2Au8", "space_group": "C2/m", "property": "optical response and colour of a metal", "method": {"name": "r²SCAN", "program": "dft", "known_error": "In our tests on 21 metals, its reflectance near 633 nm missed the measured one by 4 percentage points in the median, but by 19 to 28 in copper, TiN and AuAl₂, and in an earlier test by 38 in VN."}, "notes": ["The spectrum is that of independent particles, without local fields or spin–orbit coupling. The free electrons' damping isn't calculated, but taken as 0.1 eV. The transitions between bands are smeared by 0.1 eV, and their lifetimes, which would smooth peaks and dips, are left out.", "A reflectance is a flat surface's at normal incidence, and the colour is that of its mirror reflection in daylight. They and ε are means over polarisations. The film is free-standing and has that mean ε, and the sunlight is AM1.5G. The sphere is far smaller than the wavelength, and a value for a range is a mean over photon energy.", "r²SCAN puts the filled d bands of Au too high, so any transitions from them begin too low, in a true metal by some tenths of an eV.", "The lowest plasmon is taken as the first energy at which ε₁ rises through zero with an ε₂ under 2, or under 5 if that zero is sharp. The strongest peak of energy loss can lie far higher. Over 8 eV ε₁ often grazes zero, so the plasmon can be many eV wide, and another zero could have counted. Its energy hasn't been tested against measurement."], "structure": {"cell": {"a": 14.678, "b": 4.084, "c": 6.377, "beta": 104.66}, "sites": [["Pd", "2a", 0, 0, 0], ["Pt", "4i", 0.2722, 0, 0.3675], ["Au", "4i", 0.0919, 0, 0.4556], ["Au", "4i", 0.1823, 0, 0.9106], ["Au", "4i", 0.3635, 0, 0.815], ["Au", "4i", 0.4536, 0, 0.2688]], "relaxed_in": "r²SCAN", "starting_structure": "a calculated one from the Alexandria database"}, "values": {"unscreened_plasma_energy_of_free_electrons_eV": 5.54, "least_unscreened_plasma_energy_over_polarisations_eV": 5.0, "polarisation_of_plasmon_and_onset": "in the direction in which the crystal conducts best", "lowest_plasmon_eV": 23.82, "interband_onset_eV": null, "reflectance_percent": {"450 nm": 54, "550 nm": 59, "633 nm": 62, "650 nm": 62}, "permittivity_at_633_nm": {"ε1": -7.9, "ε2": 17}, "interband_ε2": {"0.5 eV": 106, "0.75 eV": 30, "1 eV": 22, "1.25 eV": 22, "1.5 eV": 20, "2 eV": 17, "3 eV": 10, "5 eV": 5.1}, "plasmonic_quality_−ε1/ε2_at_633_nm": 0.45, "colour_CIELAB": {"L*": 81, "a*": 1, "b*": 4, "C*": 4}, "sunlight_absorbed_by_an_opaque_piece_percent": 33, "daylight_through_a_10_nm_film_percent": 27, "width_of_hyperbolic_range_eV": 0.0, "absorption_of_a_small_sphere_in_water_um2_per_um3": {"400 to 700 nm": 20, "700 to 1350 nm": 5.0}, "mean_interband_ε2_from_800_to_2500_nm": 32}, "ground_state": {"method": "r²SCAN", "program": "dft", "energy_above_hull_meV_per_atom": 18, "magnetic_order": "none"}, "notes_on_the_results": {"notes": ["The free electrons' plasma energy is 5.54 eV (6.3 at 9° from a, 5.3 nearly perpendicular to the ab plane and 5.0 along b). The plasmon is given for light polarised in the direction in which the crystal conducts best. That polarisation's ε₁ first rises through zero at 5.17 eV, but with an ε₂ of 5.0 that is too damped to count as a plasmon. With such a loss a zero counts only if its width is under a fifth of its energy, and this one's width is more than that energy. The lowest zero that is sharp, or has little loss, is the plasmon at 23.82 eV.", "For light polarised in the direction in which the crystal conducts best, the ε₂ of the transitions between bands is already over 1 at 0.3 eV, the lowest energy that is looked at, so no onset is given. A clear window, in which it stays under 1 just above the plasmon, is looked for only where the plasmon lies under 5 eV.", "At 633 nm, depending on the polarisation, the reflectance runs from 61 to 63%, a contrast of 2 points.", "The absorption of a small sphere of it in water has no strong, clear peak between 0.5 and 5 eV, but rises to 75 μm² per μm³ by 5 eV. The sphere's plasmon needs ε₁ near −3.5 and a small ε₂."]}, "run_times": {"this_property": ["r²SCAN single point with independent-particle optics (11 atoms, 360 k-points, 180-point k-mesh for the optics, 176 bands, k·p interpolation between the k-points): 82 s on 16 vCPUs (AMD EPYC)."]}}